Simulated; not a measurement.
{"formula": "Ag2CdGeTe3Se", "space_group": "Cm", "property": "Seebeck coefficient against doping and temperature", "of": {"carriers": "holes"}, "method": {"name": "Boltzmann equation at a constant relaxation time, on r²SCAN's bands with spin–orbit coupling and without rVV10", "program": "The DFT code and BoltzTraP2 26.3.1", "known_error": "In our tests on six undoped semimetals at 300 K, it had the wrong sign in four, and missed the measured coefficients by 9 to 177 μV/K. In later tests with the DFT code on ScAs and WSi₂, whose bands overlap by over 1 eV, it had the right signs, and missed their small coefficients by up to 7 μV/K. In our tests on 18 doped crystals with gaps under 1 eV in r²SCAN, it missed 76 measured coefficients by 24 μV/K in the median, and nine in ten by under 100."}, "notes": ["BoltzTraP2 interpolated the bands from 409 k-points that symmetry leaves distinct, and misses further points near the edges by about 2 meV.", "The undoped values hang on the gap, and the coefficient above all on the assumption that electrons and holes have the same relaxation time.", "Each mass is that of one parabolic band with as many holes and the same conductivity or Seebeck coefficient. Those are of the holes alone, and count the undoped crystal's own among them.", "The values without an axis are for grains of all orientations side by side. In so low a symmetry the axes are the conductivity's principal ones, which are found anew at each doping and temperature.", "While one sign of carrier conducts, the coefficient depends on how the relaxation time changes with energy, and not on its length. The second set of values has scattering in proportion to the density of states, which in doped crystals missed measurements by more, nearly always falling short, and sometimes had the wrong sign.", "Doping only moves the Fermi level in the static crystal's bands, which is crude at 10²¹ per cm³. Phonon drag and polarons are left out, and whether the crystal can be so doped or so heated isn't calculated.", "The remaining notes are on the crystal's structure and ground state.", "The ground state's two gaps alone don't show whether spin–orbit coupling has inverted the bands.", "r²SCAN+rVV10 puts Cu's and Ag's filled d levels too high, so such a compound's gap is typically 0.6 to 1.1 eV too narrow, and can close.", "With spin–orbit coupling a gap in r²SCAN+rVV10 is usually too narrow, unless the bands are inverted, so it needn't be nearer the real one than the gap without."], "caution": "Some of these results are doubtful; see the notes after them.", "values": {"net_doping_per_cm3": [1e+18, 1e+19, 1e+20, 1e+21], "seebeck_coefficient_microvolt_per_K": {"300 K": [315, 194, 102, 56], "600 K": [-63, 230, 197, 96], "900 K": [-72, 19, 243, 126]}, "seebeck_coefficient_with_scattering_by_density_of_states_microvolt_per_K": {"300 K": [45, 88, 22, 10], "600 K": [-149, -109, 45, 26], "900 K": [-100, -111, -26, 37]}, "seebeck_coefficient_by_axis_microvolt_per_K": {"best conducting": {"300 K": [325, 184, 95, 64], "600 K": [16, 259, 194, 101], "900 K": [-6, 93, 251, 125]}, "second": {"300 K": [330, 231, 108, 40], "600 K": [-93, 223, 195, 79], "900 K": [-85, -4, 229, 113]}, "third": {"300 K": [258, 184, 117, 51], "600 K": [-164, 149, 214, 102], "900 K": [-161, -92, 239, 143]}}, "conductivity_over_relaxation_time_1e18_per_ohm_m_s": {"300 K": [0.086, 0.69, 4.5, 35], "600 K": [0.47, 0.62, 4.2, 33], "900 K": [1.6, 1.5, 3.9, 30]}, "conductivity_over_relaxation_time_by_axis_1e18_per_ohm_m_s": {"best conducting": {"300 K": [0.17, 1.3, 7.7, 61], "600 K": [0.62, 1.0, 7.2, 58], "900 K": [2.1, 2.1, 6.6, 53]}, "second": {"300 K": [0.049, 0.44, 3.8, 24], "600 K": [0.4, 0.48, 3.4, 22], "900 K": [1.4, 1.3, 3.0, 20]}, "third": {"300 K": [0.044, 0.31, 2.0, 19], "600 K": [0.38, 0.34, 2.0, 18], "900 K": [1.4, 1.2, 2.1, 17]}}, "undoped_seebeck_coefficient_microvolt_per_K": {"300 K": -139, "600 K": -109, "900 K": -82}, "undoped_seebeck_coefficient_with_scattering_by_density_of_states_microvolt_per_K": {"300 K": -270, "600 K": -140, "900 K": -98}, "undoped_seebeck_coefficient_by_axis_microvolt_per_K": {"best conducting": {"300 K": -47, "600 K": -38, "900 K": -18}, "second": {"300 K": -238, "600 K": -134, "900 K": -167}, "third": {"300 K": -199, "600 K": -190, "900 K": -93}}, "undoped_conductivity_over_relaxation_time_1e18_per_ohm_m_s": {"300 K": 0.045, "600 K": 0.5, "900 K": 1.6}, "undoped_conductivity_over_relaxation_time_by_axis_1e18_per_ohm_m_s": {"best conducting": {"300 K": 0.063, "600 K": 0.64, "900 K": 2.1}, "second": {"300 K": 0.037, "600 K": 0.44, "900 K": 1.4}, "third": {"300 K": 0.036, "600 K": 0.43, "900 K": 1.4}}, "undoped_carriers_of_each_sign_per_cm3": {"300 K": 1.3e+17, "600 K": 2.4e+18, "900 K": 1.2e+19}, "fermi_level_below_the_valence_band_top_eV": {"300 K": [-0.04, 0.03, 0.13, 0.33], "600 K": [-0.12, -0.05, 0.09, 0.31], "900 K": [-0.15, -0.12, 0.03, 0.28]}, "conductivity_mass_in_electron_masses": {"300 K": [0.35, 0.41, 0.63, 0.81], "600 K": [0.56, 0.57, 0.67, 0.86], "900 K": [0.71, 0.71, 0.76, 0.93]}, "seebeck_mass_in_electron_masses": {"300 K": [0.37, 0.42, 0.79, 1.9], "600 K": [0.72, 0.76, 1.0, 1.7], "900 K": [1.1, 1.1, 1.2, 1.6]}, "highest_power_factor_over_relaxation_time_1e10_W_per_m_K2_s": {"300 K": 11, "600 K": 31, "900 K": 48}, "doping_at_that_power_factor_per_cm3": {"300 K": 1e+21, "600 K": 8e+20, "900 K": 8e+20}, "seebeck_coefficient_at_that_power_factor_microvolt_per_K": {"300 K": 57, "600 K": 105, "900 K": 137}, "with_a_coefficient_of_at_least_100_microvolt_per_K": {"highest_power_factor_over_relaxation_time_1e10_W_per_m_K2_s": {"300 K": 4.8}, "doping_at_that_power_factor_per_cm3": {"300 K": 1e+20}, "seebeck_coefficient_at_that_power_factor_microvolt_per_K": {"300 K": 100}}, "gap_of_these_bands_eV": 0.14}, "structure": {"cell": {"a": 8.714, "b": 8.848, "c": 7.561, "beta": 124.39}, "sites": [["Ag", "4b", 0, 0.2339, 0], ["Cd", "2a", 0.5094, 0, 0.4776], ["Ge", "2a", 0.0196, 0, 0.4802], ["Te", "2a", 0.6554, 0, 0.2217], ["Te", "4b", 0.1229, 0.234, 0.7317], ["Se", "2a", 0.1312, 0, 0.2537]], "relaxed_in": "r²SCAN+rVV10", "starting_structure": "a calculated one from the Open Quantum Materials Database"}, "ground_state": {"method": "r²SCAN+rVV10", "program": "dft", "energy_above_hull_meV_per_atom": 27, "magnetic_order": "none"}, "notes_on_the_results": {"notes": ["The undoped crystal's own electrons and holes change the coefficient by 10 μV/K or more up to 10¹⁸ per cm³ at 300 K, up to 10¹⁹ at 600 K and up to 10²⁰ at 900 K, and the second set's often at heavier doping and lower temperature too. Those values, of which some even have their sign reversed, hang on the gap, and on giving electrons and holes the same relaxation time. r²SCAN usually makes a gap too narrow. HSE06 gives these bands a gap of 0.50 eV.", "The bands have a gap of 0.14 eV, against a gap of 0.25 eV without spin–orbit coupling. A narrow gap or an overlap can change much with the method, and these results with it.", "Within 0.3 eV of their top, the valence bands have maxima at a point near k = (0, 0.06, 0) (2 valleys, with one spin) and at the zone-boundary point k = (1, 0, −0.5) (one valley, 0.20 eV lower). Here k is in the reciprocal axes of the conventional cell. Valleys with a barrier of under 15 meV between them count as one. Where the coupling parts the spins, a valley that is named for a point may lie beside it.", "The highest power factor is sought among the dopings of 10¹⁷ to 10²¹ per cm³ that give the coefficient the carriers' own sign, and leave the Fermi level within 0.5 eV of the gap. At 300 K its coefficient is under 100 μV/K in size, so the carriers' own conduction of heat would leave a poor thermoelectric."]}, "run_times": {"this_property": ["r²SCAN single point, 2 runs (8 atoms): 9 s (36 k-points) and 26 s (180 k-points) on 4 vCPUs (AMD EPYC).", "r²SCAN single point with band energies (8 atoms, 100 k-points, bands at 147 k-points): 17 s on 16 vCPUs (AMD EPYC).", "r²SCAN single point with band energies, 2 runs (8 atoms, 100 k-points): 19 s (bands at 13 k-points) and 22 s (bands at 30 k-points) on 4 vCPUs (AMD EPYC).", "r²SCAN+SOC single point with band energies, 4 runs (8 atoms, 75 k-points): from 29 s (bands at 40 k-points) to 2.1 min (bands at 182 k-points) on 16 vCPUs (AMD EPYC), summing to 4.5 min.", "BoltzTraP2, band interpolation and Boltzmann transport (8 atoms, 8 bands, 409 irreducible k-points): 20 s on 4 vCPUs (Intel Xeon).", "BoltzTraP2, band interpolation and search for valleys (8 atoms, 8 bands, 409 irreducible k-points): 19 s on 4 vCPUs (Intel Xeon).", "Together these used 85 vCPU-minutes."]}}